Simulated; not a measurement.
{"formula": "Mn4GaC2", "space_group": "Cmcm", "property": "plasma frequency and Fermi velocity", "method": {"name": "r²SCAN", "program": "The DFT code and BoltzTraP2 26.3.1", "known_error": "In our tests on 28 metals, its plasma frequencies missed the measured ones by 13% in the median and were mostly too high, most of all in the magnets Fe and FeSn, at 1.7 and 2.6 times the measured."}, "notes": ["BoltzTraP2 interpolated the bands from 648 irreducible k-points. The sums over the Fermi surface are at 300 K, without spin–orbit coupling. The plasma frequency is Drude's, unscreened. All electrons are taken to have one mean free path λ, which isn't calculated. Correlations that make electrons heavier are left out.", "These are the figures of the magnetic order that is given, and can change much with that order.", "The remaining notes are on the crystal's structure and ground state.", "r²SCAN can give a metal moments that are too large, or that the real one lacks, and can choose the wrong order."], "values": {"plasma_frequency_eV": 3.05, "rms_fermi_velocity_1e5_m_per_s": 3.22, "resistivity_times_mean_free_path_1e-16_ohm_m2": 18.4, "lowest_plasma_frequency_eV": 2.7, "highest_plasma_frequency_eV": 3.46, "resistivity_times_mean_free_path_along_best_axis_1e-16_ohm_m2": 14.7, "resistivity_times_mean_free_path_along_worst_axis_1e-16_ohm_m2": 21.6, "spin_polarisation_of_current_percent": 21}, "structure": {"cell": {"a": 2.986, "b": 9.963, "c": 10.263}, "sites": [["Mn", "4a", 0, 0, 0], ["Mn", "4c", 0, 0.409, 0.25], ["Mn", "8f", 0, 0.256, 0.5994], ["Ga", "4c", 0, 0.1114, 0.25], ["C", "8f", 0, 0.3636, 0.0606]], "relaxed_in": "r²SCAN", "starting_structure": "a calculated one from the Alexandria database"}, "ground_state": {"method": "r²SCAN", "program": "dft", "energy_above_hull_meV_per_atom": 51, "magnetic_order": "ferromagnetic"}, "notes_on_the_results": {"notes": ["The plasma frequency is 3.46 eV along a, 2.95 along c and 2.70 along b, with a root mean square of 3.05.", "The resistivity times λ is 14.7 × 10⁻¹⁶ Ω m² along a, 20.3 along c and 21.6 along b, with a harmonic mean of 18.4.", "The mean plasma frequency is 2.37 eV for the majority spin and 1.92 eV for the minority spin, which add in squares. In these sums the two spins have 0.18 and 0.20 states per eV and atom, with root-mean-square velocities of 3.66 and 2.78 × 10⁵ m/s. With one relaxation time, the current's spin polarisation is 21%, in favour of the majority spin."]}, "run_times": {"this_property": ["r²SCAN single point with band energies, 6 runs (14 atoms, 640 k-points, spin-polarised): from 22 s (bands at 258 k-points) to 52 s (bands at 114 k-points) on 16 vCPUs, summing to 3.5 min.", "BoltzTraP2, band interpolation and Boltzmann transport, 3 runs (14 atoms, 13 bands): from 4 s (114 irreducible k-points) to 6 s (648 irreducible k-points) on 4 vCPUs (Intel Xeon), summing to 15 s.", "Together these used 56 vCPU-minutes."]}}